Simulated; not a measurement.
{"formula": "BaSrPd4In2", "space_group": "P-6m2", "property": "Bader charges", "method": {"name": "r²SCAN, with Bader's analysis of the density", "program": "our DFT code", "known_error": "In our tests on over 100 crystals, our DFT code's and VASP's mean charges of an element differed by 0.01 e in the median, and by about 0.3 e at most, in perchlorates, where our DFT code's match a calculation with all the electrons."}, "notes": ["A Bader charge is not an oxidation state: in a salt it's usually smaller, and in an alloy it also counts how the atoms share the space.", "Our own script averages the atoms' charges, and gives any maximum of the density on a bond between two like atoms of a non-metal or metalloid to those atoms.", "Electrons between the atoms, as in an electride, count as an atom's unless the density has a maximum there."], "values": {"mean_charges_e": {"Ba": 1.27, "Sr": 1.4, "Pd": -0.79, "In": 0.25}, "mean_basin_volumes_Å3": {"Ba": 29.3, "Sr": 20.5, "Pd": 25.1, "In": 24.5}}, "structure": {"cell": {"a": 4.644, "c": 10.673}, "sites": [["Ba", "1a", 0, 0, 0], ["Sr", "1d", "1/3", "2/3", 0.5], ["Pd", "2g", 0, 0, 0.3048], ["Pd", "2h", "1/3", "2/3", 0.2135], ["In", "2i", "2/3", "1/3", 0.2597]], "relaxed_in": "r²SCAN", "starting_structure": "a calculated one from the Open Quantum Materials Database"}, "ground_state": {"method": "r²SCAN", "program": "our DFT code", "energy_above_hull_meV_per_atom": 16, "magnetic_order": "none"}, "run_times": {"this_property": ["Our DFT code, r²SCAN single point with Bader charges (8 atoms, 605 k-points): 26 s on 4 vCPUs (AMD EPYC)."]}}